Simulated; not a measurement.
{"formula": "PtP2O6", "space_group": "Pmna", "property": "point defect", "of": {"defect": "O vacancy", "site": ["O", "8i", 0.114, 0.264, 0.8277]}, "method": {"name": "HSE06 supercell at one k-point, with the atoms held where r²SCAN left them after a search in PBEsol, and corrected for its size", "program": "VASP 6.6.1, with our DFT code for the band gap and the permittivities, and pydefect 0.10.1 for the correction", "known_error": "Seven anion vacancies' levels were 0.5 eV from measured ones on average."}, "notes": ["Only the nearest neighbours are listed, so longer bonds may be left out.", "The remaining notes are on the crystal's structure and ground state.", "In our tests on compounds of Rh, Ir, Pd, Pt or Au with oxygen or a halogen, the gap in r²SCAN was typically 30 to 50% narrower than HSE06's, which may itself be too wide.", "With spin–orbit coupling a gap in r²SCAN is usually too narrow, so it needn't be nearer the real one than the gap without."], "caution": "Some of these results are doubtful; see the notes after them.", "values": {"host_band_gap_eV": 4.39, "stable_charges": [0, -1, -2], "further_charges_may_be_stable": true, "transition_levels": [{"charges": "0/-1", "above_valence_band_eV": 3.28, "below_conduction_band_eV": 1.11}, {"charges": "-1/-2", "above_valence_band_eV": 4.07, "below_conduction_band_eV": 0.32}]}, "structure": {"cell": {"a": 12.47, "b": 4.584, "c": 4.286}, "sites": [["Pt", "2a", 0, 0, 0], ["P", "4f", 0.1723, 0.5, 0], ["O", "4g", 0.25, 0.3531, 0.25], ["O", "8i", 0.114, 0.264, 0.8277]], "relaxed_in": "r²SCAN", "starting_structure": "a guess, made by putting other elements into another crystal's structure, and relaxing or resizing it with learned potentials"}, "ground_state": {"method": "r²SCAN", "program": "our DFT code", "energy_above_hull_meV_per_atom": 0, "magnetic_order": "none"}, "notes_on_the_results": {"notes": ["Charges from +2 to −4 were calculated, in a supercell of 90 atoms whose images lie 9.7 Å apart. There, at one mean-value k-point, away from Γ, VASP relaxed 13 defect structures with PBEsol, and then, with r²SCAN, the best at each charge that the defect held. A relaxation stops, often at its first step in the second functional, once it is predicted to gain under 4 meV more in the first or 8 meV in the second, and that gain is counted. One that runs out of steps may have up to 50 meV left. The size correction (after Kumagai and Oba) uses a static permittivity of 4.2 to 5.4 by axis. Of two sites it is on the one that is lowest at a charge of +2, by 1.59 eV in PBEsol. Its other charges were started only there, and on another site its levels may differ.", "VASP then ran HSE06 on three of the defect's structures and on the perfect cell, with the atoms held. Those are the states that were stable in r²SCAN or might become so, and the hybrid hasn't tested any other charge. The valence-band top is the perfect cell's highest level, moved by r²SCAN's step from its k-point to the true top, and the gap of 4.4 eV is HSE06's by our DFT code. These values leave out spin–orbit coupling, which narrows the ground state's gap by 0.22 eV.", "As the Fermi level rises through the gap, the defect's charge goes from 0 to −1, then −2. (0/−1) lies 3.28 eV above the valence-band top and 1.11 eV below the conduction-band bottom. (−1/−2) lies 4.07 eV above the valence-band top and 0.32 eV below the conduction-band bottom. No positive state was found to be stable in the gap.", "Counting from the valence-band top, the study from r²SCAN's energies, in the same gap, has (0/−1) at 3.15 eV; (−1/−2) at 3.85 eV.", "At a charge of 0, its nearest P (at first 1.50 Å away) moves about 0.2 Å inwards. At a charge of −1, with one unpaired electron and 78% of the atoms' spin on one Pt, its nearest P (at first 1.50 Å away) moves about 0.15 Å inwards. At a charge of −2, one Pt atom nearby moves 1.4 Å, and then has 2 P at 2.08 to 2.49 Å and 1 O at 2.08 Å.", "At a charge of 0, HSE06 leaves a force of 0.8 eV/Å, net of any in the perfect cell, on an atom, so that state might gain up to some tenths of an eV by relaxing.", "The study in r²SCAN has these doubts, which the hybrid hasn't tested. At a charge of +2, the P that has lost its O may regain a fourth bond by sharing an anion from nearby. Two thirds of such vacancies relaxed to that form in our runs, but no starting structure had it, and this one may have missed it. Of eight that missed it and were repeated in a larger supercell, two reached it there, in zircon-type YVO₄ and ScVO₄, and their energies fell by 1.7 and 1.0 eV. So here the energy at +2 may be too high, and a level too low or missing.", "In the study in r²SCAN, the last electron at a charge of −2 is bound hardly more deeply, if at all, than one that traps itself in the perfect crystal, which gains 1.07 eV with its self-interaction avoided. So it may belong or pass to the host, and that charge may not be stable. In such a compound of Pt, HSE06's gap may be too wide as well as too narrow, and the levels' depths err with it."]}, "run_times": {"this_property": ["Our DFT code, r²SCAN single point (18 atoms, 40 k-points): 14 s on 4 vCPUs (Intel Xeon).", "Our DFT code, HSE06 single point with band energies (18 atoms, 36 k-points, bands at 6 k-points): 83 s on 16 vCPUs (AMD EPYC).", "Our DFT code, r²SCAN single point with band energies (18 atoms, 96 k-points, bands at 4 k-points): 17 s on 4 vCPUs (Intel Xeon).", "Our DFT code, r²SCAN DFPT Γ-point phonons, permittivity and Born charges with their ground state (18 atoms, 40 k-points, further k-points of its own for the field's response): 38 s on 16 vCPUs (AMD EPYC).", "pydefect, finite-size charge corrections, 15 runs: 2 to 6 s each on 4 vCPUs, summing to 38 s.", "Its runs, timed or not, include those on the perfect crystal, and the semilocal search for the defect's structures."]}}